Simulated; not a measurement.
{"formula": "Zr2SeS3", "space_group": "Pmn2_1", "property": "orbital make-up of the electronic states", "method": {"name": "r²SCAN+rVV10, with Löwdin's projections of the states", "program": "our DFT code", "known_error": "In our tests on 61 crystals, our DFT code and VASP agreed within 0.05 eV on a centre and 1 point on a share nine times in ten, but another choice of orbitals often changes a share by 10 to 60% of itself, and typically moves a centre by 0.1 eV, or by 0.3 for an early metal's d and 0.7 for a metal's p."}, "notes": ["Our DFT code projects the states on free atoms' orbitals, made orthogonal by Löwdin's method, and our own script averages over energy, so counts and shares are approximate.", "A shell's centre is the mean energy of the middle 80% of its filled states, over all its element's atoms, and its marks are the means around their 10% and 90% points. Its count includes its share of the bonds, so a formally empty shell has one too.", "Energies are from the valence-band top, and states are counted down to −17 eV. A shell may have gaps between its marks, so its centre is a mean and needn't be a level. Weight in a distant band can pull a mark far out, and the centre too.", "The shares of the highest filled and the lowest empty state are means over any states that are degenerate with them. Those within 0.3 eV can differ, since a flatter band nearby can outweigh that state.", "The rest of the states lies in shells that aren't named, such as most elements' outer s, or in no orbital, as between the atoms. Most metals' empty p shells aren't projected on, so their neighbours' counts and shares take in part of that weight.", "These states are calculated without spin–orbit coupling, which would split Se 4p."], "caution": "The crystal's structure or ground state is in some doubt; see the notes after the results.", "values": {"filled_shells": {"Zr 4d": {"electrons_per_atom": 2.6, "centre_eV": null, "lower_mark_eV": null, "upper_mark_eV": -1.5}, "Se 4p": {"electrons_per_atom": 4.5, "centre_eV": -1.96, "lower_mark_eV": -3.7, "upper_mark_eV": -0.7}, "S 3p": {"electrons_per_atom": 4.6, "centre_eV": -2.55, "lower_mark_eV": -4.0, "upper_mark_eV": -1.0}}, "shares_within_0.3_eV_of_the_valence_band_top_percent": {"S 3p": 57, "Se 4p": 37, "Zr 4d": 4, "the rest": 2}, "shares_within_0.3_eV_of_the_conduction_band_bottom_percent": {"Zr 4d": 74, "S 3p": 15, "Se 4p": 4, "the rest": 7}, "shares_of_the_highest_filled_state_percent": {"S 3p": 49, "Se 4p": 48, "Zr 4d": 2, "the rest": 2}, "shares_of_the_lowest_empty_state_percent": {"Zr 4d": 76, "S 3p": 12, "Se 4p": 5, "the rest": 7}}, "structure": {"cell": {"a": 3.703, "b": 6.414, "c": 12.077}, "sites": [["Zr", "2a", 0, 0.0809, 0], ["Zr", "2a", 0, 0.4149, 0.4979], ["Se", "2a", 0, 0.7504, 0.3647], ["S", "2a", 0, 0.0827, 0.6166], ["S", "2a", 0, 0.4153, 0.1155], ["S", "2a", 0, 0.7496, 0.8797]], "relaxed_in": "r²SCAN+rVV10", "starting_structure": "a calculated one from the Open Quantum Materials Database"}, "ground_state": {"method": "r²SCAN+rVV10", "program": "our DFT code", "energy_above_hull_meV_per_atom": 6, "magnetic_order": "none"}, "notes_on_the_results": {"notes": ["Part of Zr 4d lies far down, among the s bands, which pull its lower mark down to −9.8 eV, and can pull its centre too, which comes out at −3.37 eV, so neither is given as a value.", "The remaining notes are on the crystal's structure and ground state.", "At its size, the gap in r²SCAN+rVV10 is typically 20 to 40% too narrow, by our tests, and can be under half the real one."]}, "run_times": {"this_property": ["Our DFT code, r²SCAN+rVV10 single point with density of states (12 atoms, 84 k-points, 675-point k-mesh for the density of states): 36 s on 16 vCPUs (AMD EPYC)."]}}